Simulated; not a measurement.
{"formula": "MnAl12", "space_group": "Im-3", "property": "dilute substitutional solute", "of": {"solute": "Fe"}, "method": {"name": "r²SCAN supercell, relaxed in a fixed cell and corrected for its strain", "program": "dft", "known_error": "In pure non-magnetic metals, plain r²SCAN missed 22 measured heats of solution by 0.13 eV on average and up to 0.5, 32 changes of volume by 0.6 Å³ and up to 3.8, with transition metals' the worst, and 18 bindings with a vacancy by 0.07 eV and up to 0.2, and all three heats at saturation were 0.3 to 0.7 eV too high; no compound was checked; no magnet was checked in this functional."}, "notes": ["One atom of Fe took the place of one of Mn or Al in an antiferromagnetic supercell of 52 atoms that repeats every 10.5 Å, and the atoms were relaxed in the fixed cell. Each of two unlike sites was calculated.", "The remaining notes are on the crystal's structure and ground state.", "r²SCAN can give a metal moments that are too large, or that the real one lacks, and can choose the wrong order."], "values": {"replaces": "Mn", "heat_of_solution_from_its_element_eV": -0.76, "chemical_potential_of_the_replaced_atom_for_that_heat_from_its_element_eV": -0.93, "heat_of_solution_at_saturation_eV": 0.18, "change_of_volume_Å3_per_solute_atom": -2.9, "solute_moment_μB": 1.7}, "structure": {"cell": {"a": 7.457}, "sites": [["Mn", "2a", 0, 0, 0], ["Al", "24g", 0, 0.1868, 0.3042]], "relaxed_in": "r²SCAN", "starting_structure": "a calculated one from the Materials Project"}, "ground_state": {"method": "r²SCAN", "program": "dft", "energy_above_hull_meV_per_atom": 3, "magnetic_order": "antiferromagnetic"}, "notes_on_the_results": {"notes": ["Its heat of solution on Mn is −0.76 eV, counted from ferromagnetic bcc Fe (space group Im-3m), so dissolving it gives off heat. That is for the growth of the host that favours the solute most, with a chemical potential, counted from the element at 0 K, of −0.93 eV for Mn, in equilibrium with elemental Al and solid Mn₃Al₁₀ from the Materials Project. The heat would be 0.34 eV on Al, in the growth that favours each. At saturation the heat on Mn is 0.18 eV, with chemical potentials, counted from the elements at 0 K, of −0.94 eV for Fe and −0.93 eV for Mn, in equilibrium with elemental Al, solid Mn₃Al₁₀ from the Materials Project and solid Fe₄Al₁₃ from the Materials Project. The higher the heat at saturation, the less dissolves. r²SCAN puts the magnetic metal Fe too low in energy beside many of its compounds, so a heat that is counted from it may be some tenths of an eV too high, above all where the solute loses its moment.", "With the Fe on Mn, relaxing moves the nearest atoms: 12 Al by under 0.01 Å. The Fe stays on the site, and as nearest neighbours has 12 Al at 2.66 Å. By the cell's stress and the host's bulk modulus, each atom of Fe would shrink the crystal by 2.9 Å³, or 18% of a mean atom's volume. The Fe has a moment of 1.68 μB. A real solute's may fluctuate or be screened, which this calculation can't show, and its size and heat depend on it. The cell has a net moment of 0.20 μB, against the solute's.", "On Al the Fe would change the volume by −5.5 Å³, has a moment of 2.58 μB, and has 1 Mn at 2.60 Å and 10 Al at 2.66 to 2.98 Å.", "No site between the atoms was calculated. Each cell was relaxed again after the Fe had been pushed 0.3 Å off its place, so that no symmetry could hold it. That gained no more than 0.02 eV. A lower form may still have been missed. Zero-point motion and the entropy of vibrations are left out."]}, "run_times": {"this_property": ["Choice of a supercell: 2 s on 16 vCPUs (AMD EPYC).", "r²SCAN single point (26 atoms, 432 k-points, spin-polarised): 8 s on 16 vCPUs (AMD EPYC).", "r²SCAN single point, 8 runs (spin-polarised): from 10 s (26 atoms, 432 k-points) to 3.6 min (52 atoms, 6×6×6 k-mesh) on 16 vCPUs (AMD EPYC), summing to 6.9 min.", "r²SCAN relaxation in a fixed cell, 6 runs (52 atoms, 3×3×3 k-mesh, spin-polarised): from 14 s (3 steps) to 76 s (5 steps) on 16 vCPUs (AMD EPYC), summing to 5.0 min.", "Together these used 3.2 vCPU-hours.", "Its runs, timed or not, include those on the perfect crystal, but not any shared ones behind its elements' energies and its competing phases."]}}